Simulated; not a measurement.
{"subject": "Diffusion of one Co adatom on Ni(111) under 3% of biaxial tension", "series": ["Adatoms on Ni(111) under 3% of biaxial tension, in which the adatom changes", "Co adatoms on Ni(111), under strain, in which the biaxial strain changes"], "substrate": "The cell has Ni₆₄ and one adatom, in 10.35 × 10.35 Å at 60°, and is 22.0 Å high. It was cut from the fcc crystal (a = 3.554 Å in RPBE), with close-packed rows along x, and its lowest 32 atoms are held. In RPBE the slab's moments of over 0.3 μB are all parallel. The clean slab was relaxed in each semilocal method, also from one random shake, which found nothing lower by over 0.02 eV. No other reconstruction was tried, whatever the real face does.", "method": {"RPBE": "Plane-wave PAW in the DFT code, with a cutoff of 420 eV (the middle of a smooth one), 3 × 3 k-points centred on Γ, Gaussian smearing of 0.15 eV extrapolated to zero, and a dipole correction. Spin is collinear, with a free moment. Each site and saddle is converged to 0.03 eV/Å on DFT's own forces, and each saddle's DFT curvature along its path is negative or nearly zero, unless a doubt says otherwise. Forces had an SCF tolerance of 1e-6 eV an atom, which is looser than the default. Each energy had the default, and the program's search for lower electronic states. In a magnetic slab that search keeps the order of the slab's moments.", "r²SCAN+rVV10": "Converged in the same way at its own lattice constant (-2.5%), with a cutoff of 510 eV. Its points began at RPBE's, and it had no search of its own for other sites or paths.", "search": "The learned potential PET-OMat-S v1.0.0, corrected to this case's 11 RPBE points, proposed the structures. From 6 unlike places it found 2 sites and traced 2 paths between sites, and 4 exchanges with one surface atom, of which DFT followed the lowest if it came within about 0.6 eV of the hops. Every energy here is DFT's, but which sites a saddle joins, and the stability of each point in other directions, rest on that corrected potential. An exchange that DFT didn't follow can still end far below the adatom's lowest site.", "left_out": "The energies have no zero-point or thermal part, and no spin–orbit coupling. The cell is neutral, and the surface has no defects but those named."}, "known_errors": ["No measurement on a strained, capped, alloyed or partly covered metal was compared. Against 87 measured barriers on flat faces, mostly of metals, r²SCAN+rVV10's median error is 26% (0.08 eV), more often too high than too low, which misses our mark of 20%. Between cases that share an adatom or a substrate and differ by over 0.1 eV, it has the right order in 169 of 186 pairs, with a mean error of 47% of the mean difference. The measurements have errors too, and those of different laboratories sometimes differ severalfold. On the 67 that all three have, the median errors are 25% in r²SCAN+rVV10, 26% in PBEsol and 19% in RPBE.", "Against 26 measured adsorption energies of metal atoms, nearly all on metals, r²SCAN+rVV10's median error is 26% (0.53 eV; always guessing the measured median gives 15%), and it binds too strongly in 21. That misses our mark of 10%.", "A harder search from other starts, begun on another potential, was made for 24 random cases of this sort. It changed none of 31 barriers by over 0.03 eV, and 2 more had a value in only one of the searches. Rearranged structures are only met by chance, and it met one over 0.1 eV below the usual search's lowest in 1 of those cases. In one its lowest site was 1.6 eV (20%) higher.", "In 15 random cases on flat metals, two more layers with a finer k-mesh and more vacuum changed barriers by a mean of 0.01 eV (2% of their mean size) and at most 0.03 eV, and adsorption energies by a mean of 0.04 eV (1% or less of their mean size) and at most 0.14 eV. In 1 case the larger cell gave no barrier. In one more the two cells' lowest sites were unlike structures, 2.8 eV apart.", "In 11 random cases on flat metals, a wider cell changed barriers by a mean of 0.01 eV (3% of their mean size) and at most 0.07 eV, and adsorption energies by a mean of 0.04 eV (1% of their mean size) and at most 0.11 eV. In one more the two cells' lowest sites were unlike structures, 1.1 eV apart."], "meanings": "An adsorption energy is from the clean slab and the free atom, and is negative where the atom binds. A barrier for hopping is the highest saddle on the lowest route that was found from the adatom's lowest site to a copy of it, less that site's energy. A structure counts as rearranged, and not as a site, if an atom of the slab has left its place, or if the adatom lies over 2 Å below where it would touch the slab from above (by covalent radii).", "energies_eV": {"barrier for hopping, in the easiest direction": {"RPBE": 0.101, "r²SCAN+rVV10": 0.08}, "adsorption energy": {"RPBE": -3.153, "r²SCAN+rVV10": -3.652}}, "rates_per_second": {"about": "At 25, 100, 250 and 400 °C, for crossing one copy of that saddle from the site that its barrier counts from, by transition-state theory with no tunnelling or recrossing. Every method takes RPBE's prefactors, which treat the adatom alone, on a held slab, as a quantum harmonic oscillator. The prefactors haven't been checked against measurements, and an error of 0.1 eV in a barrier changes a rate 49-fold at 25 °C and 5.6-fold at 400 °C.", "hopping, in the easiest direction": {"prefactor": "2.4e12, 2.4e12, 2.4e12, 2.4e12 (from vibrations of 3.4, 3.4 and 5.7 THz at the site, and 4.6 and 6.0 THz across the saddle)", "RPBE": "4.7e10, 1.0e11, 2.6e11, 4.2e11", "r²SCAN+rVV10": "1.1e11, 2.0e11, 4.1e11, 6.1e11"}}, "routes_in_RPBE": {"barrier for hopping, in the easiest direction": "Routes of this height span the whole plane. On the corrected potential one of them has 2 moves, of 1.5 and 1.5 Å, and advances by (2.6, 0.0) Å."}, "sites_and_saddles_in_RPBE": {"lowest site": {"place": "an hcp hollow (above an atom of the second layer)", "nearest_neighbours_A": "3 Ni at 2.28", "height_over_the_clean_slab's_outermost_atom_A": 1.67, "most_displaced_atom_of_the_slab": "Ni, by 0.09 Å", "adatom's_Bader_charge_e": 0.15, "adatom's_Hirshfeld_moment_muB_along_the_top_layer's": 2.22, "change_in_the_work_function_eV": -0.39, "atoms_around_the_adatom_A": "Co 0.00 0.00 0.00; Ni -1.37 0.79 -1.65; Ni 1.37 0.79 -1.65; Ni 0.00 -1.58 -1.64; Ni 0.00 2.99 -1.65; Ni -2.59 -1.49 -1.65; Ni 2.59 -1.49 -1.65; Ni 0.00 0.00 -3.65"}, "saddle of the hop": {"energy_over_the_lowest_site_eV": 0.101, "place": "a bridge", "nearest_neighbours_A": "2 Ni at 2.22, 1 Ni at 2.58", "height_over_the_clean_slab's_outermost_atom_A": 1.66, "most_displaced_atom_of_the_slab": "Ni, by 0.16 Å", "adatom's_Bader_charge_e": 0.15, "adatom's_Hirshfeld_moment_muB_along_the_top_layer's": 2.24, "change_in_the_work_function_eV": -0.39, "adatom's_rough_share_of_the_motion_along_the_path": 0.93, "atoms_around_the_adatom_A": "Co 0.00 0.00 0.00; Ni 1.45 -0.12 -1.68; Ni -1.45 -0.12 -1.68; Ni 0.00 2.04 -1.58; Ni 0.00 -2.29 -1.58; Ni 0.00 -0.86 -3.64; Ni -2.61 2.13 -1.65; Ni 2.61 2.13 -1.65; Ni -2.61 -2.38 -1.66; Ni 2.61 -2.38 -1.66; Ni -1.30 1.36 -3.65; Ni 1.30 1.36 -3.65"}, "other site 1": {"energy_over_the_lowest_site_eV": 0.036, "place": "an fcc hollow (above no atom of the second layer)", "nearest_neighbours_A": "3 Ni at 2.28", "height_over_the_clean_slab's_outermost_atom_A": 1.68, "most_displaced_atom_of_the_slab": "Ni, by 0.09 Å", "adatom's_Bader_charge_e": 0.15, "adatom's_Hirshfeld_moment_muB_along_the_top_layer's": 2.22, "change_in_the_work_function_eV": -0.4, "atoms_around_the_adatom_A": "Co 0.00 0.00 0.00; Ni -1.36 -0.79 -1.65; Ni 1.36 -0.79 -1.65; Ni 0.00 1.57 -1.65; Ni 0.00 -2.99 -1.66; Ni -2.59 1.50 -1.66; Ni 2.59 1.50 -1.66; Ni 0.00 -1.49 -3.66; Ni -1.29 0.75 -3.66; Ni 1.29 0.75 -3.66"}}, "clean_surface": {"work_function_eV": {"RPBE": 4.76, "r²SCAN+rVV10": 4.82}, "top_layer's_d_band_centre_from_the_Fermi_level_eV": {"RPBE": {"Ni": -1.34}}, "largest_Hirshfeld_moment_of_an_atom_muB": {"RPBE": 0.72, "r²SCAN+rVV10": 0.87}}, "free_atom": {"moment_muB": {"RPBE": 3.0, "r²SCAN+rVV10": 3.0}}, "run_times": ["r²SCAN+rVV10 relaxation of a bulk metal in the DFT code (1 atoms): 9 s on 8 vCPUs (AMD EPYC).", "r²SCAN+rVV10 relaxation of a clean slab (64 atoms): 674 s on 16 vCPUs (AMD EPYC).", "RPBE relaxation of a bulk metal in the DFT code (1 atoms): 8 s on 8 vCPUs (AMD EPYC).", "RPBE relaxation of a clean slab, 2 runs (64 atoms): 36 to 296 s each on 16 vCPUs (AMD EPYC, AMD EPYC 9755).", "search for sites and paths on the learned potential PET-OMat-S v1.0.0 (65 atoms): 117 s on 8 vCPUs (AMD EPYC).", "RPBE single points that steer the search in the DFT code, 2 runs (65 atoms): 13 to 14 s each on one H100.", "search for sites and paths on the learned potential PET-OMat-S v1.0.0, corrected to the DFT points so far, 2 runs (65 atoms): 73 to 118 s each on 8 vCPUs (AMD EPYC, Intel Xeon).", "RPBE points that settle a minimum, and its search for lower states, in the DFT code, 2 runs (65 atoms): 34 to 68 s each on one H100.", "RPBE points that settle a saddle, and its search for lower states, in the DFT code (65 atoms): 38 s on one H100.", "RPBE single point of a clean slab, with the search for lower states, in the DFT code (64 atoms): 184 s on 16 vCPUs (AMD EPYC).", "RPBE states of a free atom in the DFT code (1 atoms): 30 s on 8 vCPUs (AMD EPYC).", "RPBE single points for the adatom's vibrations in the DFT code, 2 runs (65 atoms): 26 to 28 s each on one H100.", "r²SCAN+rVV10 single point of a clean slab, with the search for lower states, in the DFT code (64 atoms): 1,028 s on 16 vCPUs (AMD EPYC).", "r²SCAN+rVV10 states of a free atom in the DFT code (1 atoms): 152 s on 8 vCPUs (AMD EPYC).", "r²SCAN+rVV10 points that settle a minimum, and its search for lower states, in the DFT code, 2 runs (65 atoms): 51 to 61 s each on one H100.", "r²SCAN+rVV10 points that settle a saddle, and its search for lower states, in the DFT code (65 atoms): 87 s on one H100."]}